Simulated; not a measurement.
{"formula": "Sc2Pd", "space_group": "Fd-3m", "property": "electron–phonon coupling and superconductivity", "method": {"name": "An attempt at harmonic phonons and their coupling to the electrons by linear response in r²SCAN, without spin–orbit coupling, and then at the isotropic Eliashberg equations, with an assumed μ* of 0.13, the conventional value (arXiv:cond-mat/9604124), which we take at the phonons' root mean square energy", "program": "dft"}, "notes": ["The DFT code relaxed the crystal again in r²SCAN, where its volume is the same. Linear response gave its harmonic phonons and their coupling to the electrons, on a mesh that stands for a supercell 12 Å wide. The electrons' smearing of 0.4 eV, with which the phonons were calculated, can hide a weak charge-density wave. For the sums over the Fermi surface, the phonons and their coupling were interpolated onto a much denser mesh."], "caution": "Some of these results are doubtful; see the notes after them.", "values": {"electron_phonon_coupling_lambda": null, "superconducting_temperature_K": null}, "structure": {"origin_choice": 2, "cell": {"a": 12.447}, "sites": [["Sc", "16c", 0, 0, 0], ["Sc", "48f", 0.441, 0.125, 0.125], ["Pd", "32e", 0.2145, 0.2145, 0.2145]], "relaxed_in": "r²SCAN", "starting_structure": "a calculated one from the Materials Project"}, "ground_state": {"method": "r²SCAN", "program": "dft", "energy_above_hull_meV_per_atom": 0, "magnetic_order": "none"}, "notes_on_the_results": {"notes": ["No value is given. It is a semimetal or a poor metal, with a plasma energy of 0.7 eV in r²SCAN, whose few carriers depend too much on the functional and the mesh.", "The run's numbers follow all the same. They may be far off.", "Coupling: λ = 0.28, with 0.63 states per eV per atom at r²SCAN's Fermi level. The density of states is averaged over much less than 0.1 eV, and a mean over that range differs from it. The phonons that couple have a logarithmic mean of 12.4 meV and a root mean square of 16.4 meV, so λ⟨ω²⟩ = 76 meV². That product goes inversely as the mass of the atoms that move, so it weighs light atoms most, and compares the strength of scattering only between crystals of like masses. The highest phonon is 33.2 meV.", "Phonons under 13.7 meV give half of λ. By wavevector, the 40% of the zone that couples most strongly gives half. The three lowest of the 72 branches give 14%. By the atoms that move, Sc gives 0.15 and Pd gives 0.14.", "Transition: the isotropic Eliashberg equations give none down to 0.1 K with an assumed repulsion of μ* = 0.13, or even 0.10.", "The coupling makes the electrons 1 + λ = 1.28 times as heavy, and with that their heat capacity over the temperature is γ = 5.74 mJ/(mol K²) per formula unit. The bands alone give a plasma energy of E = 0.7 eV and a Fermi speed of v = 0.08 × 10⁶ m/s, in the mean over directions. With no isotropic transition, no gap, penetration depth or coherence length is given.", "With an eighth of the points on the mesh for the Fermi surface, λ comes out within 1%. The full mesh's density of states is within 3% of the converged one. The phonons' own mesh wasn't refined. At q = (0.5, 0.5, 0.5) in the reciprocal axes of the cell that is given, where a distortion would double the primitive cell, the phonons are merely interpolated, so an instability there could be missed."], "on_the_method": {"known_error": "In our tests on 39 superconductors it gave 0.3 to 5.5 times the measured transition temperature, and typically 1.3 times, on 20 its λ was typically 1.5 times the value inferred from experiment, and a few metals that hardly superconduct, or don't, got transitions of up to 12 K. Those runs had passed the checks that this one failed."}}, "run_times": {"this_property": ["r²SCAN single point (24 atoms, 3×3×3 k-mesh): 13 s on 4 vCPUs (AMD EPYC).", "r²SCAN single point (24 atoms, 6×6×6 k-mesh): 11 s on 16 vCPUs (AMD EPYC).", "r²SCAN relaxation (24 atoms, 5×5×5 k-mesh, 2 steps): 12 s on 16 vCPUs (AMD EPYC).", "r²SCAN DFPT electron–phonon coupling with its ground state, Boltzmann resistivity and Eliashberg equations (24 atoms, 108 k-points, 4-point q-mesh, 2,048-point fine k- and q-mesh): 74 min on 60 vCPUs (Intel Xeon).", "Together these used 74 vCPU-hours."]}}